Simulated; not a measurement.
{"formula": "YPu5P6", "space_group": "C2/m", "property": "plasma frequency and Fermi velocity", "method": {"name": "r²SCAN", "program": "The DFT code and BoltzTraP2 26.3.1", "known_error": "In our tests on 28 metals, its plasma frequencies missed the measured ones by 13% in the median and were mostly too high, most of all in the magnets Fe and FeSn, at 1.7 and 2.6 times the measured."}, "notes": ["BoltzTraP2 interpolated the bands from 214 irreducible k-points. The sums over the Fermi surface are at 300 K, without spin–orbit coupling. The plasma frequency is Drude's, unscreened. All electrons are taken to have one mean free path λ, which isn't calculated. Correlations that make electrons heavier are left out.", "In reality an actinide's 5f bands are much changed by spin–orbit coupling and by correlation, which are left out, so these figures are only a rough guide wherever those bands reach the Fermi level.", "These are the figures of the magnetic order that is given, and can change much with that order.", "The remaining notes are on the crystal's structure and ground state.", "A partly filled 5f shell has several states in r²SCAN, and a calculation can end in one that is up to 0.1 eV per atom above the lowest, with another gap and another ranking of the magnetic orders. In our tests, r²SCAN's volumes for metals with moments on plutonium ran from 6% too small to 10% too large.", "The ground state's moments on plutonium are the spins alone, without the orbital moments that spin–orbit coupling brings. The real moments on plutonium, and their order, may be quite different, and in many such metals they vanish.", "DFT can miss strong correlation in the 5f bands of plutonium, so the real states at the Fermi level may be quite different.", "r²SCAN can give a metal moments that are too large, or that the real one lacks, and can choose the wrong order."], "caution": "The crystal's structure or ground state is in some doubt; see the notes after the results.", "structure": {"cell": {"a": 7.006, "b": 12.128, "c": 7.013, "beta": 109.47}, "sites": [["Y", "2a", 0, 0, 0], ["Pu", "2d", 0, 0.5, 0.5], ["Pu", "4g", 0, 0.3334, 0], ["Pu", "4h", 0, 0.1661, 0.5], ["P", "4i", 0.2512, 0, 0.7497], ["P", "8j", 0.2498, 0.333, 0.751]], "relaxed_in": "r²SCAN", "starting_structure": "a calculated one from the Alexandria database"}, "values": {"plasma_frequency_eV": 1.29, "rms_fermi_velocity_1e5_m_per_s": 1.4, "resistivity_times_mean_free_path_1e-16_ohm_m2": 69.4, "lowest_plasma_frequency_eV": 1.22, "highest_plasma_frequency_eV": 1.39, "resistivity_times_mean_free_path_along_best_axis_1e-16_ohm_m2": 50.9, "resistivity_times_mean_free_path_along_worst_axis_1e-16_ohm_m2": 84.8, "spin_polarisation_of_current_percent": -62}, "ground_state": {"method": "r²SCAN", "program": "dft", "energy_above_hull_meV_per_atom": 0, "magnetic_order": "ferromagnetic"}, "notes_on_the_results": {"notes": ["The plasma frequency is 1.39 eV at 5° from the normal to the ab plane, 1.24 at 5° from a and 1.22 along b, with a root mean square of 1.29.", "The resistivity times λ is 50.9 × 10⁻¹⁶ Ω m² at 9° from the normal to the ab plane, 84.6 along b and 84.8 at 9° from a, with a harmonic mean of 69.4.", "The mean plasma frequency is 0.56 eV for the majority spin and 1.16 eV for the minority spin, which add in squares. In these sums the two spins have 0.72 and 0.04 states per eV and atom, with root-mean-square velocities of 0.63 and 5.33 × 10⁵ m/s. With one relaxation time, the current's spin polarisation is 62%, in favour of the minority spin.", "The remaining notes are on the crystal's structure and ground state.", "Spin–orbit coupling takes the ground state's density of states at the Fermi level from 0.88 to 1.11 per eV per atom. So large a change may come from a sharp peak, and is then unreliable."]}, "run_times": {"this_property": ["r²SCAN single point with band energies, 3 runs (12 atoms, 288 k-points, spin-polarised): from 6.9 min (bands at 320 k-points) to 9.2 min (bands at 214 k-points) on 16 vCPUs (AMD EPYC), summing to 25 min.", "BoltzTraP2, band interpolation and Boltzmann transport, 2 runs (12 atoms, 20 bands): 7 s (214 irreducible k-points) and 8 s (84 irreducible k-points) on 4 vCPUs (Intel Xeon).", "Together these used 6.8 vCPU-hours."]}}